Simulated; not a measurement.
{"step": "Rh(EtCp)(chd)* + O* → Rh(cyclo[CH2CHCHCHCHCH])(EtCp)* + OH*", "abbreviations": {"EtCp": "ethylcyclopentadienyl, C7H9", "chd": "1,3-cyclohexadiene, C6H8"}, "face": "Rh(211)", "about": "Part of a network of reactions for the thermal atomic layer deposition of Rh on itself. The slab was cut from the crystal at rev-vdW-DF2's lattice (a = 3.811 Å), and is 8.4 Å thick, with its lowest 50% of atoms held. It has (111) terraces three atoms wide, between (100) steps. In rev-vdW-DF2's tests of this slab with Cl, CO and an adatom, a finer k-mesh than the energies' moved an energy of adsorption by up to 0.02 eV (1.3%), a wider cell (where the site was the same) by 0.006 eV (0.4%), and more held layers by 0.03 eV (1.7%), where the percentages are of those energies' mean size. The clean slab has no moment in rev-vdW-DF2, but r²SCAN+rVV10 has a magnetic state that is 2 meV an atom lower, which isn't used.", "method": "Plane-wave PAW DFT in our DFT code. rev-vdW-DF2 made the structures and vibrations, from starts that learned potentials proposed, and r²SCAN+rVV10, optB88-vdW and RPBE are single points on those structures. optB88-vdW is close kin to rev-vdW-DF2, so their agreement shows little, and RPBE has no dispersion, so it binds large fragments too weakly. A star marks what is adsorbed. Each fragment is alone in its cell on a clean face, where a film that grows is crowded and rough. Energies are electronic, with no zero-point energy unless they say so. The slab is Rh120, with its lowest 60 atoms held, in a cell of 1.78 nm² by 27.5 Å, with a dipole correction. Its k-mesh is 2×2 shifted for structures and 2×2 shifted for energies, which are extrapolated from a Gaussian smearing of 0.2 eV. Each energy had a search for lower electronic states. rev-vdW-DF2's also tested for a magnet, and the other methods have spin only where it found one. Wavenumbers are with the slab held still, so by the reduced mass the stretch of a bond to one of its atoms is too low, by up to about half where that atom is much the lighter. Reactants and products are each at their lowest found, and apart, from runs that aren't among those timed here. For a metal complex that any cycle doses, a whole silane, H2, O2, O3 and N2O, that is only among the forms in which it lands from the gas. Atoms count as bonded within 1.22 times the sum of their covalent radii plus 0.1 Å, and hollows of different stacking aren't told apart.", "search": "The learned potential PET-MAD began 18 scans and 40 guesses with the bonds half made, and refined the lowest, which it also tried at 24 other places. Another learned potential climbed from 32 copies of the lowest tops. DFT tried 3 of the lowest paths, and a lower one may exist. Moves between sites and conformers are taken to be faster than the step. One calculator jumped between all these structures, which is the likely cause of any warning on its trajectory's energy.", "known_errors": ["Against 15 barriers of small molecules on Ru, Rh, Ir and NiAl, derived from measurements (three are those of functionals that match molecular beams, one of them RPBE), the mean absolute error was 0.41 eV (46% of the mean size) in rev-vdW-DF2, 0.50 (55%) in r²SCAN+rVV10, 0.35 (39%) in optB88-vdW and 0.16 (18%) in RPBE. On average rev-vdW-DF2 put the 7 from the gas 0.56 eV (77%) too low, the 5 splittings on the surface 0.29 eV (31%) too low and the 3 recombinations 0.28 eV (22%) too high. In rev-vdW-DF2, 29 differences between them of over 0.2 eV (0.87 on average) were 58% off, and 86% had the right sign. So rev-vdW-DF2 missed our pass mark (0.2 eV and 25%, with differences under 50% off and 85% right in sign). RPBE met it. Trends between faces are barely tested. No measured case had a halogen, a precursor or a large ligand, or was on Mo or a silicide.", "In all 26 whole reactions that were checked against tabulated enthalpies (of metal halides, carbonyls and RuO₄), all four methods put the way from the gaseous precursor to the film too far uphill, by a mean 1.6 to 1.9 eV a molecule (47% to 57% of the mean size). Their spread doesn't show this error, and how it's shared among the steps is unknown.", "A random 162 steps were searched again on PET-MAD alone, about three times as hard and from another seed. In rev-vdW-DF2 its top was over 0.1 eV lower (about 14% of a typical barrier) in 24, and that much higher in 11. Only 10 of the lower ones were converged saddles that lead to the products, and those were at most 0.5 eV lower.", "As a test of the program alone, VASP made r²SCAN+rVV10 single points on the same structures for 1099 steps of smaller fragments without spin. Its barriers differed from our DFT code's by a mean 0.004 eV (0.6% of their mean size), and by at most 0.03."], "outcome": "The top is a saddle that was converged on DFT's forces, with a negative curvature along its mode. DFT relaxations from its two sides gave the structures before and after it. Those could stop at 0.05 eV/Å, so either may be a shelf and no true minimum.", "top_above_the_reactants_eV": {"rev-vdW-DF2": 1.76, "r²SCAN+rVV10": 1.9, "optB88-vdW": 1.64, "RPBE": 1.43, "range": "0.47 eV, 28% of their mean size (0.26 eV without RPBE)"}, "reaction_energy_eV": {"rev-vdW-DF2": -1.8, "r²SCAN+rVV10": -1.99, "optB88-vdW": -1.75, "RPBE": -1.89, "range": "0.24 eV, 13% of their mean size (0.24 eV without RPBE)", "signs": "agree"}, "rates": {"about": "By transition-state theory, at kT/h over the highest in free energy of the top and the two sides, with no tunnelling, diffusion or count of equivalent paths. Where two fragments meet, a constant is per site, and is to be multiplied by both coverages. The adsorbate's atoms vibrate harmonically on a rigid slab, with imaginary modes and those under 50 cm⁻¹ raised to that, which understates the entropy of what is loosely bound.", "°C": [200, 300, 400], "forward": {"rev-vdW-DF2_zero_point_change_to_the_top_eV": 0.0, "rev-vdW-DF2_prefactor_over_the_top_at_300_°C_per_s": "9.6e+12", "log10_rate_constant_per_s": {"rev-vdW-DF2": [-5.8, -2.5, -0.2], "r²SCAN+rVV10": [-7.2, -3.7, -1.2], "optB88-vdW": [-4.5, -1.4, 0.7], "RPBE": [-2.2, 0.5, 2.3], "range": [5.0, 4.2, 3.5], "range_without_RPBE": [2.7, 2.3, 1.9]}}, "backward": {"rev-vdW-DF2_zero_point_change_to_the_top_eV": -0.06, "rev-vdW-DF2_prefactor_over_the_top_at_300_°C_per_s": "2.0e+13", "log10_rate_constant_per_s": {"rev-vdW-DF2": [-24.0, -17.4, -12.9], "r²SCAN+rVV10": [-27.5, -20.4, -15.4], "optB88-vdW": [-22.2, -16.0, -11.6], "RPBE": [-21.3, -15.3, -11.0], "range": [6.2, 5.1, 4.4], "range_without_RPBE": [5.3, 4.4, 3.8]}}}, "in_rev-vdW-DF2": {"apart": {"Rh(EtCp)(chd)*": "Rh to 5 Rh; C to 1 Rh (×4); C to 2 Rh", "O*": "O to 2 Rh", "Rh(cyclo[CH2CHCHCHCHCH])(EtCp)*": "Rh to 5 Rh; C to 1 Rh (×9)", "OH*": "O to 2 Rh"}, "along_the_path": {"before": {"eV_against_the_top_on_the_structures_mesh": -0.48, "parting_C24–H26_Å": 1.1, "forming_H26–O32_Å": 2.17, "bonded": "Rh to 3 Rh; C to 1 Rh (×3); O to 1 Rh"}, "top": {"eV_against_the_top_on_the_structures_mesh": 0.0, "parting_C24–H26_Å": 1.36, "forming_H26–O32_Å": 1.41, "bonded": "Rh to 2 Rh; C to 1 Rh (×4); O to 1 Rh"}, "after": {"eV_against_the_top_on_the_structures_mesh": -1.03, "parting_C24–H26_Å": 2.75, "forming_H26–O32_Å": 0.98, "bonded": "Rh to 2 Rh; C to 1 Rh (×4); O to 1 Rh"}}, "at_the_top": {"bonds_to_the_slab_Å": {"Rh1–Rh(s)": [2.72, 2.8], "C18–Rh(s)": [2.19], "C20–Rh(s)": [2.32], "C22–Rh(s)": [2.07], "C24–Rh(s)": [2.35], "O32–Rh(s)": [1.97]}, "own_bonds_Å": {"C2–C6": 1.52, "Rh1–C9": 2.28, "C6–C9": 1.49, "Rh1–C10": 2.22, "C9–C10": 1.43, "Rh1–C12": 2.21, "C10–C12": 1.44, "Rh1–C14": 2.27, "C12–C14": 1.42, "Rh1–C16": 2.31, "C9–C16": 1.43, "C14–C16": 1.43, "C18–C20": 1.42, "C20–C22": 1.45, "C22–C24": 1.47, "C24–H26": 1.36, "C24–C27": 1.54, "Rh1–C30": 2.16, "C18–C30": 1.46, "C27–C30": 1.52, "Rh1–O32": 2.05}, "bader_charge_e": -0.22, "bader_charges_e": {"Rh1": 0.56, "C2": 0.03, "C6": 0.05, "C9": -0.04, "C10": -0.09, "C12": -0.08, "C14": -0.09, "C16": -0.1, "C18": -0.08, "C20": -0.09, "C22": -0.09, "C24": -0.17, "C27": 0.07, "C30": -0.06, "O32": -0.84}, "work_function_eV": {"clean": 5.14, "with_it": 4.13}, "d_band_centre_of_the_bonded_atoms_when_clean_eV": -1.74, "largest_move_of_a_slab_atom_Å": 0.21, "wavenumbers_cm-1": "1345i 40 55 62 66 85 87 106 110 143 165 175 223 242 254 282 297 308 313 344 381 385 414 457 503 523 539 542 549 556 608 621 752 773 773 791 800 806 814 826 830 882 885 889 899 912 954 971 974 997 1021 1039 1046 1049 1059 1064 1075 1121 1158 1176 1202 1209 1228 1267 1274 1286 1293 1325 1339 1352 1357 1363 1368 1374 1377 1412 1426 1441 1446 1457 2661 2861 2921 2941 2981 2992 3002 3004 3013 3019 3022 3030 3036 3088 3131 3144", "structure_Å": "Rh1 0.00 0.00 1.95; C2 -2.43 -2.59 3.56; H3 -1.45 -2.89 3.17; H4 -3.13 -3.43 3.42; H5 -2.35 -2.41 4.64; C6 -2.93 -1.35 2.82; H7 -3.05 -1.60 1.74; H8 -3.94 -1.07 3.17; C9 -2.06 -0.15 2.91; C10 -1.05 0.14 3.89; H11 -0.79 -0.50 4.73; C12 -0.47 1.42 3.58; H13 0.31 1.93 4.14; C14 -1.11 1.92 2.41; H15 -0.93 2.89 1.95; C16 -2.09 0.96 2.00; H17 -2.78 1.07 1.16; C18 2.87 -0.06 2.17; H19 3.22 0.97 2.24; C20 3.75 -1.02 1.59; H21 4.72 -0.69 1.22; C22 3.56 -2.45 1.78; H23 4.45 -3.08 1.83; C24 2.29 -2.88 2.40; H25 2.28 -3.93 2.71; H26 1.19 -2.59 1.66; C27 1.81 -1.92 3.50; H28 2.52 -2.03 4.35; H29 0.82 -2.25 3.87; C30 1.79 -0.47 3.06; H31 1.70 0.20 3.92; O32 -0.03 -1.96 1.37; Rh(s) -0.39 0.53 -0.69; Rh(s) 2.11 -0.26 0.13; Rh(s) 2.55 -2.99 0.06; Rh(s) 0.11 -2.09 -0.59"}}, "notes": ["Whatever has over nine atoms other than H is in a wider cell than the rest. Each energy is taken against its own cell's clean slab."], "doubts": ["Some of these results are doubtful; see the notes after them."], "notes_on_the_results": {"doubts": ["Rh(EtCp)(chd)* has a ring that lies on the slab, and holds its Rh by only one carbon, so it's well on the way to splitting.", "Rh(cyclo[CH2CHCHCHCHCH])(EtCp)* is 0.75 eV higher in rev-vdW-DF2 in the lowest pose found with no bond past the usual limit.", "Rh(cyclo[CH2CHCHCHCHCH])(EtCp)* has a ring that lies on the slab, and holds its Rh by only one carbon, so it's well on the way to splitting."]}, "run_times": ["a search for a fragment's poses with the learned potential PET-MAD (151 atoms): 2,870 s on 16 vCPUs (Intel Xeon).", "a search for a step's saddles with the learned potential PET-MAD (152 atoms): 3,212 s on 16 vCPUs (AMD EPYC).", "rev-vdW-DF2 search for a saddle and its ends in our DFT code, with the learned potential PET-MAD choosing the steps, 2 runs (152 atoms): 2,026 to 4,344 s each on 16 vCPUs (AMD EPYC, Intel Xeon).", "rev-vdW-DF2 relaxation of a slab in our DFT code (120 atoms): 124 s on 16 vCPUs (AMD EPYC).", "rev-vdW-DF2 single point on a slab in our DFT code, with a search for lower electronic states, 3 runs (120 to 152 atoms): 92 to 838 s each on 16 vCPUs (AMD EPYC).", "r²SCAN+rVV10 single point on a slab in our DFT code, with a search for lower electronic states, 2 runs (120 to 152 atoms): 231 to 391 s each on 16 vCPUs (AMD EPYC, Intel Xeon).", "optB88-vdW single point on a slab in our DFT code, with a search for lower electronic states, 2 runs (120 to 152 atoms): 150 to 544 s each on 16 vCPUs (AMD EPYC, Intel Xeon).", "RPBE single point on a slab in our DFT code, with a search for lower electronic states, 2 runs (120 to 152 atoms): 76 to 105 s each on 16 vCPUs (AMD EPYC).", "searches for saddles and their ends with a learned potential, and not DFT (152 atoms): 28 s on one shared H100.", "rev-vdW-DF2 force constants of an adsorbate by finite differences in our DFT code, 6 runs (152 atoms): 1,904 to 6,770 s each on 16 vCPUs (AMD EPYC, Intel Xeon)."]}